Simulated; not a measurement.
{"film": "amorphous In–Ga–Zn oxide (In:Ga:Zn = 1:3:2)", "defect": "an added O₂ molecule", "method": "Plane-wave PAW DFT in our DFT code, at the one k-point (¼, ¼, ¼) and at the film's own fixed lattice. r²SCAN found the structures, with the middle of a smooth cutoff at 330 eV in the searches and then at 540 eV. HSE06, DD-PBE0 and HISS are single points at those structures, at 510 eV. DD-PBE0 has 1/ε∞ = 0.294 of exact exchange, by the film's calculated ε∞, and HISS is a double range-separated hybrid. An even number of electrons was relaxed without spin, and then tested for a lower magnetic state in r²SCAN, but not in the hybrids. \"HSE06, relaxed\" is no single point, but has each structure converged again in HSE06. At each charge DFT relaxed starting structures about the site. Where a first round of those gave a form of the wanted sort, with an even number of electrons, a learned potential proposed more. The lowest form of that sort was taken, which needn't be the lowest in the cell. Where hops were searched, it then settled, step by step, into any lower minimum that it reaches with its charge kept, either over less than 0.2 eV or, if that minimum is no hop away, by a way no higher than its lowest hop. The film wasn't annealed about it. The two added O stay bonded: as a molecule at 0, a superoxide at −1 and a peroxide at −2. Unlike other even forms, the molecule was relaxed with spin, as a triplet, and has to keep at least 1.4 of its spin of 2 on its own atoms. Two separate added O may lie lower, and so may the charge −4, as two oxide ions. The first starts lay within about 3.5 Å of the chosen O, and were followed wherever they relaxed to. No dispersion correction was added, which would lower a molecule's energy in the film. Its turning and rattling are treated as harmonic vibrations, which is crude in a wide void. A formation energy has the Fermi level at the same method's conduction edge, counts O from ½O₂ at rest, and has Kumagai and Oba's correction for a charge's images. A level (q/q′) is the Fermi level at which those charges' lowest forms tie. Unless they say otherwise, levels are counted from the same method's conduction edge in the perfect cell, with its atoms at rest, so a positive one is in the band. The valence edge is that cell's highest filled level, and a level under it means that the holes would rather be in the band. Two charges' forms may lie at different places, and what is calculated from both then includes the energy of that move. A site that has no such form, as one that traps nothing, has no value. Two sites that lead to one form count once. Each quantity is over the sites that have it in all the methods shown, if there are at least four, and a method that lacks over a fifth of its sites isn't shown. Any groups are by the metals about the defect's anion, or for a level or a filling about the O that was taken out.", "film's_making": "The film is modelled by 8 cubic, periodic and stoichiometric cells of 168 atoms, with no surface and no hydrogen of their own. A learned potential cooled each from a melt, at 10 K/ps from 1,900 to 700 K, at no pressure. r²SCAN relaxed the cells to zero pressure, though a cube keeps a shear stress of about 1 GPa, and aged them: it put a vacancy (neutral, and +2) or a proton at each O, or a hydride beside each metal atom, relaxed, undid that and relaxed again, and kept any form that was over 0.04 eV lower with no O–O or metal–metal bond. A wider search can still find lower ones. A sputtered or ALD film isn't made so, and its structure may differ.", "known_errors": {"levels": "At 30 sites of ten such defects in three compositions, r²SCAN's search was repeated with up to twice the starts and other random shakes. Of their 55 forms, 51 kept their energy within 0.05 eV. The other four differed by 0.3 to 0.5 eV (20 to 35% of r²SCAN's mean gap), two each way, so a search can miss a lower form. In cells four times as large, relaxed again in r²SCAN at the lower cutoff and with no new search, 55 formation energies moved by 0.13 eV, and 39 levels by 0.12 (root mean squares; both about 9% of that gap). Those of charged added O, of two holes and of two trapped electrons moved by up to 0.5. At the same structures, 16 r²SCAN levels differed in VASP by 0.04 eV, and 47 formation energies by 0.08 (root mean squares; 3 and 6% of that gap). From each method's conduction edge, 27 two-electron levels of added O, and of N, F or Cl in an O's place, lay on average 0.60 eV higher in r²SCAN than in the RPA with G₀W₀'s edge, and 0.42 higher in HSE06 (20 and 14% of G₀W₀'s gap). DD-PBE0's and HISS's differed from the RPA's by 2 and 4% of it (root mean squares)."}, "lab_check": {"levels": "No energy or level of this defect in an amorphous film was compared with a measurement, so those and their trends with composition are unchecked. We found no sound measured energy of a peroxide of In, Ga or Zn. In crystals, the enthalpies of making Li₂O₂, SrO₂ and BaO₂ from their metals' oxides and O₂ were compared with measured ones, at 298 K and with r²SCAN's harmonic modes. HSE06's were too high by 0.29 eV for each added O (a root mean square; 49% of their size), which misses our bar of 0.2 eV, DD-PBE0's by 49%, HISS's by 41% and r²SCAN's by 27%. HSE06's changes between metals were off by 17% of the measured changes, within our bar of 50%. HSE06's gap of amorphous InGaZnO₄ is 21% under measured ones, and DD-PBE0's and HISS's are 8 to 9% over."}, "density_g/cm³": 5.48, "sites": "8 in 8 cells, each an O that was chosen beside its cell's widest void", "of_which_had_their_hops_searched,_and_so_could_settle_lower": 8, "mean_gap_eV": {"r²SCAN": 1.67, "HSE06": 2.83, "DD-PBE0": 3.97, "HISS": 3.77, "HSE06, relaxed": 2.89}, "sites_with_a_form_from_r²SCAN's_search,_by_charge": {"0": 8, "−1": 8, "−2": 8}, "sites_with_both_even_charges,_by_the_stablest_at_the_conduction_edge": {"r²SCAN": {"−2": 8}, "HSE06": {"−2": 8}, "DD-PBE0": {"−2": 8}, "HISS": {"−2": 8}, "HSE06, relaxed": {"−2": 8}}, "the level (0/−2) from the conduction edge, in eV": {"sites": 8, "mean": {"r²SCAN": -0.49, "HSE06": -0.72, "DD-PBE0": -1.2, "HISS": -1.16, "HSE06, relaxed": -0.75}, "standard_deviation": {"r²SCAN": 0.26, "HSE06": 0.26, "DD-PBE0": 0.26, "HISS": 0.26, "HSE06, relaxed": 0.25}, "least": {"r²SCAN": -0.79, "HSE06": -1.06, "DD-PBE0": -1.54, "HISS": -1.5, "HSE06, relaxed": -1.08}, "most": {"r²SCAN": -0.13, "HSE06": -0.35, "DD-PBE0": -0.83, "HISS": -0.78, "HSE06, relaxed": -0.38}}, "the level (0/−1) from the conduction edge, in eV": {"sites": 8, "mean": {"r²SCAN": -0.58, "HSE06": -0.85, "DD-PBE0": -1.34, "HISS": -1.33, "HSE06, relaxed": -0.88}, "standard_deviation": {"r²SCAN": 0.38, "HSE06": 0.39, "DD-PBE0": 0.39, "HISS": 0.39, "HSE06, relaxed": 0.38}, "least": {"r²SCAN": -0.94, "HSE06": -1.26, "DD-PBE0": -1.75, "HISS": -1.78, "HSE06, relaxed": -1.25}, "most": {"r²SCAN": -0.02, "HSE06": -0.25, "DD-PBE0": -0.74, "HISS": -0.76, "HSE06, relaxed": -0.28}}, "the level (−1/−2) from the conduction edge, in eV": {"sites": 8, "mean": {"r²SCAN": -0.41, "HSE06": -0.58, "DD-PBE0": -1.05, "HISS": -0.98, "HSE06, relaxed": -0.61}, "standard_deviation": {"r²SCAN": 0.19, "HSE06": 0.2, "DD-PBE0": 0.22, "HISS": 0.29, "HSE06, relaxed": 0.2}, "least": {"r²SCAN": -0.7, "HSE06": -0.86, "DD-PBE0": -1.32, "HISS": -1.43, "HSE06, relaxed": -0.9}, "most": {"r²SCAN": -0.09, "HSE06": -0.35, "DD-PBE0": -0.77, "HISS": -0.52, "HSE06, relaxed": -0.38}}, "the correlation energy U, which is the second electron's level less the first's, in eV": {"sites": 8, "mean": {"r²SCAN": 0.17, "HSE06": 0.27, "DD-PBE0": 0.29, "HISS": 0.35, "HSE06, relaxed": 0.27}, "standard_deviation": {"r²SCAN": 0.3, "HSE06": 0.35, "DD-PBE0": 0.37, "HISS": 0.45, "HSE06, relaxed": 0.34}, "least": {"r²SCAN": -0.25, "HSE06": -0.19, "DD-PBE0": -0.17, "HISS": -0.18, "HSE06, relaxed": -0.2}, "most": {"r²SCAN": 0.56, "HSE06": 0.88, "DD-PBE0": 0.98, "HISS": 1.24, "HSE06, relaxed": 0.84}}, "the formation energy at charge 0, in eV": {"sites": 8, "mean": {"r²SCAN": 0.61, "HSE06": 1.08, "DD-PBE0": 1.06, "HISS": 1.03, "HSE06, relaxed": 1.06}, "standard_deviation": {"r²SCAN": 0.24, "HSE06": 0.3, "DD-PBE0": 0.3, "HISS": 0.33, "HSE06, relaxed": 0.28}, "least": {"r²SCAN": 0.4, "HSE06": 0.8, "DD-PBE0": 0.77, "HISS": 0.74, "HSE06, relaxed": 0.79}, "most": {"r²SCAN": 1.14, "HSE06": 1.72, "DD-PBE0": 1.72, "HISS": 1.73, "HSE06, relaxed": 1.68}}, "the formation energy at charge −1, in eV": {"sites": 8, "mean": {"r²SCAN": 0.03, "HSE06": 0.23, "DD-PBE0": -0.28, "HISS": -0.3, "HSE06, relaxed": 0.18}, "standard_deviation": {"r²SCAN": 0.31, "HSE06": 0.3, "DD-PBE0": 0.29, "HISS": 0.28, "HSE06, relaxed": 0.3}, "least": {"r²SCAN": -0.37, "HSE06": -0.17, "DD-PBE0": -0.68, "HISS": -0.72, "HSE06, relaxed": -0.2}, "most": {"r²SCAN": 0.4, "HSE06": 0.59, "DD-PBE0": 0.06, "HISS": 0.0, "HSE06, relaxed": 0.55}}, "the formation energy at charge −2, in eV": {"sites": 8, "mean": {"r²SCAN": -0.38, "HSE06": -0.36, "DD-PBE0": -1.34, "HISS": -1.28, "HSE06, relaxed": -0.43}, "standard_deviation": {"r²SCAN": 0.41, "HSE06": 0.38, "DD-PBE0": 0.37, "HISS": 0.36, "HSE06, relaxed": 0.37}, "least": {"r²SCAN": -0.78, "HSE06": -0.78, "DD-PBE0": -1.78, "HISS": -1.79, "HSE06, relaxed": -0.85}, "most": {"r²SCAN": 0.2, "HSE06": 0.15, "DD-PBE0": -0.84, "HISS": -0.81, "HSE06, relaxed": 0.06}}}